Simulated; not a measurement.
{"formula": "Pd14CuSb", "space_group": "Amm2", "property": "magnetic ground state among collinear orders", "method": {"name": "r²SCAN", "program": "dft", "known_error": "On metals with no moment on V to Ni or in an f shell in our tests, it told rightly whether a magnet has a net moment or is an antiferromagnet in 4 of 7, gave moments to 7 of 18 that have no magnetic order, and made weak magnets' moments several times too large. Its competing phases and elements may have used any of our builds. Put on one zero, their energies agreed within 0.13 meV per atom in nine of ten, but about one magnetic run in fifty ended in another state."}, "notes": ["The moments are spins alone, and a site's is that within a sphere whose radius is about 0.4 of its atom's shortest bond.", "A label such as Pd1 counts that element's sites, in the structure's order.", "The values with spin–orbit coupling rest on a further run, with no atom moved and the spins started along c. All the others leave it out."], "caution": "Some of these results are doubtful; see the notes after them.", "structure": {"cell": {"a": 9.052, "b": 5.616, "c": 9.48}, "sites": [["Pd", "2a", 0, 0, 0], ["Pd", "2a", 0, 0, 0.4987], ["Pd", "4c", 0.2466, 0, 0.6721], ["Pd", "4c", 0.25, 0, 0.1742], ["Pd", "4d", 0, 0.2492, 0.2504], ["Pd", "4e", 0.5, 0.2494, 0.6037], ["Pd", "8f", 0.2567, 0.2484, 0.4221], ["Cu", "2b", 0.5, 0, 0.3487], ["Sb", "2b", 0.5, 0, 0.85]], "relaxed_in": "r²SCAN", "starting_structure": "a calculated one from the Alexandria database"}, "values": {"magnetic_order": "ferromagnetic", "kind_of_order_is_decided_in_this_method": false, "net_moment_μB_per_formula_unit": 2.25, "magnetisation_T": 0.11, "site_moments_μB": {"Pd1": 0.29, "Pd2": 0.2, "Pd3": 0.16, "Pd4": 0.2, "Pd5": 0.29, "Pd6": 0.07, "Pd7": 0.11}, "spin_polarisation_at_fermi_level_percent": -42, "with_spin_orbit": {"sizes_of_spin_moments_μB": {"Pd": {"from": 0.05, "to": 0.23}}, "net_spin_moment_μB_per_formula_unit": 1.77}, "without_it_on_the_same_k_points": {"sizes_of_spin_moments_μB": {"Pd": {"from": 0.07, "to": 0.27}}, "net_spin_moment_μB_per_formula_unit": 2.14}, "list_of_orders": [{"order": "parallel spins (0.2 μB on only 3/4 of the Pd)", "energy_meV_per_magnetic_atom": 0}, {"order": "another order (0.2 μB on only half of the Pd)", "energy_meV_per_magnetic_atom": 0.9}, {"order": "no moments", "energy_meV_per_magnetic_atom": 4.3}]}, "ground_state": {"method": "r²SCAN", "program": "dft", "energy_above_hull_meV_per_atom": 30}, "notes_on_the_results": {"notes": ["By their coarse meshes of k-points, the list's energies can be several meV off.", "The polarisation is averaged over about 0.1 eV, and is negative since it favours the minority spin.", "The magnetic order is undecided, since the lowest states are too close to rank with confidence. One of them has opposed spins and no net moment, and the values are for another. DFT often gives a metal weak moments that the real one lacks, so this one's may not be real.", "This is the lowest state found from 33 collinear starts. The list's distances and energies, per magnetic atom, are from rougher runs with fewer k-points, on the structure relaxed from parallel spins. With the full k-points, and relaxed only where that promised a gain, the best other state lies 1.2 meV per magnetic atom higher. The atoms that count as magnetic here are 4/7 of the Pd."]}}